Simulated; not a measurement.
{"formula": "SrLa3Bi4", "space_group": "P2/c", "property": "electric field gradients and quadrupole couplings", "method": {"name": "r²SCAN+rVV10", "program": "dft", "known_error": "In our tests on 74 crystals, 83 quadrupole couplings of various elements lay typically 10% from the measured ones, and within 25% four times in five, though small ones can be far off."}, "notes": ["The gradients are for atoms at rest. Vzz is the tensor's principal value of largest size. A coupling is the size of eQVzz/h, for the isotope's tabulated quadrupole moment Q (Stone, IAEA, INDC(NDS)-0833, 2021, and for Bi arXiv:2503.19488). A site's number counts its element's sites in the structure's order. The gradients are calculated with harder PAW data than usual, which can change the gradients at elements other than Bi by about a tenth.", "Spin–orbit coupling is left out, which can move the gradients at and beside Bi. In our tests it moved some heavy elements' by next to nothing, and Bi's in Bi₂Se₃ by over half."], "caution": "Some of these results are doubtful; see the notes after them.", "values": {"sites": {"Sr": {"Vzz_1e21_V_per_m2": 0.23, "asymmetry": 0.11, "isotope": "87Sr", "quadrupole_coupling_size_MHz": 1.73, "highest_NQR_line_MHz": 0.288}, "La1": {"Vzz_1e21_V_per_m2": -0.46, "asymmetry": 0.92, "isotope": "139La", "quadrupole_coupling_size_MHz": 2.31, "highest_NQR_line_MHz": 0.451}, "La2": {"Vzz_1e21_V_per_m2": 2.63, "asymmetry": 0.01, "isotope": "139La", "quadrupole_coupling_size_MHz": 13.1, "highest_NQR_line_MHz": 2.81}, "La3": {"Vzz_1e21_V_per_m2": -2.8, "asymmetry": 0.32, "isotope": "139La", "quadrupole_coupling_size_MHz": 13.9, "highest_NQR_line_MHz": 2.95}, "Bi1": {"Vzz_1e21_V_per_m2": 2.74, "asymmetry": 0.88, "Vzz_axis": "at 81° to its shortest bond (to La)", "isotope": "209Bi", "quadrupole_coupling_size_MHz": 28.0, "highest_NQR_line_MHz": 4.35}, "Bi2": {"Vzz_1e21_V_per_m2": 2.92, "asymmetry": 0.77, "Vzz_axis": "at 71° to its shortest bond (to La)", "isotope": "209Bi", "quadrupole_coupling_size_MHz": 29.8, "highest_NQR_line_MHz": 4.71}}}, "structure": {"cell": {"a": 8.159, "b": 9.433, "c": 8.157, "beta": 109.55}, "sites": [["Sr", "2e", 0, 0.124, 0.25], ["La", "2e", 0, 0.6263, 0.25], ["La", "2f", 0.5, 0.3742, 0.25], ["La", "2f", 0.5, 0.8762, 0.25], ["Bi", "4g", 0.2517, 0.3789, 0.5039], ["Bi", "4g", 0.2578, 0.1292, 0.9988]], "relaxed_in": "r²SCAN+rVV10", "starting_structure": "a calculated one from the Alexandria database"}, "ground_state": {"method": "r²SCAN+rVV10", "program": "dft", "energy_above_hull_meV_per_atom": 54, "magnetic_order": "none"}, "notes_on_the_results": {"notes": ["At Bi1, a coarser mesh of k-points changes the gradient by 15%.", "At Bi2, a coarser mesh of k-points changes the gradient by 20%.", "By Löwdin's projections, Bi1's p orbital along the axis of Vzz holds 1.26 electrons, and the two across it 1.28 each on average; Bi2's p orbital along the axis of Vzz holds 1.26 electrons, and the two across it 1.29 each on average. These counts move charge from anions to cations, so they compare only between sites with like neighbours, and to about 0.03 electron. In our tests an imbalance of under 0.2 electron followed the gradient poorly.", "At Sr, La1, La2 and La3, a coarser mesh of k-points may change the gradient by up to a quarter, or by 0.04 × 10²¹ V/m² where it is small.", "Where the asymmetry is near 1, Vzz's sign and axis say little.", "The remaining notes are on the crystal's structure and ground state.", "Spin–orbit coupling takes the ground state's density of states at the Fermi level from 0.59 to 0.42 per eV per atom. So large a change may come from a sharp peak, and is then unreliable."]}, "run_times": {"this_property": ["r²SCAN+rVV10 single point with electric field gradients, 2 runs (16 atoms, 800 eV cutoff): 85 s (144 k-points) and 2.7 min (350 k-points) on 16 vCPUs (Intel Xeon).", "r²SCAN+rVV10 single point (16 atoms, 144 k-points): 39 s on 16 vCPUs (AMD EPYC).", "Together these used 76 vCPU-minutes."]}}